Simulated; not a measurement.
{"formula": "Ni5AuAl4", "space_group": "P4/mmm", "property": "plasma frequency and Fermi velocity", "method": {"name": "r²SCAN", "program": "The DFT code and BoltzTraP2 26.3.1", "known_error": "In our tests on 28 metals, its plasma frequencies missed the measured ones by 13% in the median and were mostly too high, most of all in the magnets Fe and FeSn, at 1.7 and 2.6 times the measured."}, "notes": ["BoltzTraP2 interpolated the bands from 2760 irreducible k-points. The sums over the Fermi surface are at 300 K, without spin–orbit coupling. The plasma frequency is Drude's, unscreened. All electrons are taken to have one mean free path λ, which isn't calculated. Correlations that make electrons heavier are left out."], "values": {"plasma_frequency_eV": 5.99, "rms_fermi_velocity_1e5_m_per_s": 6.17, "resistivity_times_mean_free_path_1e-16_ohm_m2": 8.73, "lowest_plasma_frequency_eV": 5.62, "highest_plasma_frequency_eV": 6.17, "resistivity_times_mean_free_path_along_best_axis_1e-16_ohm_m2": 8.2, "resistivity_times_mean_free_path_along_worst_axis_1e-16_ohm_m2": 10.0}, "structure": {"cell": {"a": 2.871, "c": 14.753}, "sites": [["Ni", "1a", 0, 0, 0], ["Ni", "2g", 0, 0, 0.1928], ["Ni", "2g", 0, 0, 0.3811], ["Au", "1d", 0.5, 0.5, 0.5], ["Al", "2h", 0.5, 0.5, 0.0967], ["Al", "2h", 0.5, 0.5, 0.2911]], "relaxed_in": "r²SCAN", "starting_structure": "a calculated one from the Alexandria database"}, "ground_state": {"method": "r²SCAN", "program": "dft", "energy_above_hull_meV_per_atom": 27, "magnetic_order": "none"}, "notes_on_the_results": {"notes": ["The plasma frequency is 6.17 eV in the ab plane and 5.62 along c, with a root mean square of 5.99. On their own k-mesh, these sums have 0.44 states per eV and atom at the Fermi level.", "The resistivity times λ is 8.20 × 10⁻¹⁶ Ω m² in the ab plane and 10.0 along c, with a harmonic mean of 8.73."]}, "run_times": {"this_property": ["r²SCAN single point with band energies (10 atoms, 392 k-points, bands at 77 k-points): 19 s on 4 vCPUs (AMD EPYC).", "r²SCAN single point with band energies, 10 runs (10 atoms, 392 k-points): from 10 s (bands at 180 k-points) to 23 s (bands at 1,056 k-points) on 16 vCPUs (AMD EPYC), summing to 2.6 min.", "BoltzTraP2, band interpolation and Boltzmann transport, 5 runs (10 atoms, 8 bands): from 9 s (77 irreducible k-points) to 76 s (2,760 irreducible k-points) on 4 vCPUs (AMD EPYC), summing to 2.1 min.", "Together these used 52 vCPU-minutes."]}}